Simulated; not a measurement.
{"formula": "NaAlSiO4", "space_group": "P2_13", "property": "refractive index and optical absorption", "method": {"name": "r²SCAN by independent particles, moved to HSE06's gap, without excitons, local fields, phonons or spin–orbit coupling", "program": "dft", "known_error": "In our tests on 54 crystals with direct gaps over 1.2 eV, it missed the refractive index measured below the gap by 3% on average, while Abbe numbers were about a quarter too high, and absorption near the edge was often only half the measured."}, "notes": ["The onsets share the error of HSE06's gap. In our tests on 19 crystals other than halides to which it gave over 6 eV, HSE06 missed the measured gap, mostly an edge of absorption, by 0.65 eV on average, and was usually too narrow.", "The remaining notes are on the crystal's structure and ground state.", "A real form can lie above another if it is made at high pressure or temperature. DFT can also misrank two forms, as r²SCAN puts rutile above anatase, and hcp Co above bcc.", "The gap in r²SCAN is typically 20 to 30% too narrow, by our tests."], "caution": "The crystal's structure or ground state is in some doubt; see the notes after the results.", "structure": {"cell": {"a": 7.335}, "sites": [["Na", "4a", 0.2732, 0.2732, 0.2732], ["Al", "4a", 0.7843, 0.7843, 0.7843], ["Si", "4a", 0.5226, 0.5226, 0.5226], ["O", "4a", 0.6486, 0.6486, 0.6486], ["O", "12b", 0.0277, 0.372, 0.8343]], "relaxed_in": "r²SCAN", "starting_structure": "a calculated one from the Materials Project"}, "values": {"refractive_index_at_long_wavelengths": 1.48, "electronic_permittivity": 2.18, "refractive_index_at_589_nm": 1.49, "abbe_number": 73, "onset_of_direct_absorption_at_1_per_μm_eV": 7.54, "onset_above_band_gap_eV": 1.23, "onset_of_direct_absorption_at_10_per_μm_eV": 7.91, "direct_absorption_at_589_nm_per_μm": 0, "efficiency_of_an_ideal_solar_cell_0.5_μm_thick_by_direct_absorption_percent": 0.0}, "measured": ["Measured on NaAlSiO4 (nepheline, P63): refractive index 1.542 (at 589 nm)."], "ground_state": {"method": "r²SCAN", "program": "dft", "energy_above_hull_meV_per_atom": 18, "magnetic_order": "none"}, "notes_on_the_results": {"notes": ["Every transition is moved up by 1.14 eV, which makes the least direct gap 6.36 eV, as in HSE06. The band gap in HSE06 is 6.31 eV, and without phonons nothing is absorbed between the two.", "The transition across r²SCAN's least direct gap, at Γ, is forbidden or nearly so: its Kane energy 2|p|²/m is under 0.01 eV. The first transition at that point whose mean Kane energy is 1 eV or more lies 1.20 eV higher.", "Direct absorption that is under 1 per μm, but can still matter in a thick piece, begins at the least direct gap of 6.36 eV.", "Up to 13 eV, the mean ε₂, smoothed by 0.1 eV, has a peak of 2.4 at 11.7 eV.", "The remaining notes are on the crystal's structure and ground state.", "The crystal lies 18 meV per atom above another structure of this formula, a measured one (COD 2100988) in space group Pca2_1."]}, "run_times": {"this_property": ["HSE06 single point with band energies (28 atoms, 3×3×3 k-mesh, bands at 4 k-points): 57 s on 16 vCPUs (AMD EPYC).", "r²SCAN single point with independent-particle optics, 2 runs (28 atoms, 54 k-points): 23 s (1 k-point for the optics, 53 empty bands) and 5.4 min (85 empty bands, k·p interpolation between the k-points) on 4 vCPUs (AMD EPYC).", "Together these used 38 vCPU-minutes."]}}